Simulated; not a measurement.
{"formula": "Pr(SO4)(OH)", "space_group": "P2_1/c", "property": "refractive index and optical absorption", "method": {"name": "r²SCAN by independent particles, moved to HSE06's gap, without excitons, local fields, phonons or spin–orbit coupling", "program": "our DFT code"}, "notes": ["The 4f electrons of Pr are held in the core, so every transition from or to them is missing, and the real crystal can absorb light below these onsets.", "The onsets share the error of HSE06's gap. In our tests on 19 crystals other than halides to which it gave over 6 eV, HSE06 missed the measured gap, mostly an edge of absorption, by 0.65 eV on average, and was usually too narrow.", "The remaining notes are on the crystal's structure and ground state.", "Pr is calculated as trivalent, with its 4f electrons held in the core, so their moment and levels are left out. Its PAW file is pslibrary's, regenerated with an added f projector that was set by agreement with VASP.", "Pr's filled 4f level can really lie above the anions' bands, and narrow the gap greatly.", "The gap in r²SCAN is usually too narrow, unless a real 4f level lies inside it."], "structure": {"cell": {"a": 4.52, "b": 12.578, "c": 7.091, "beta": 111.38}, "sites": [["Pr", "4e", 0.1636, 0.0653, 0.3017], ["H", "4e", 0.2096, 0.6542, 0.972], ["S", "4e", 0.4031, 0.1448, 0.8857], ["O", "4e", 0.198, 0.0688, 0.9482], ["O", "4e", 0.2254, 0.2438, 0.816], ["O", "4e", 0.2368, 0.586, 0.0402], ["O", "4e", 0.3055, 0.6653, 0.441], ["O", "4e", 0.4696, 0.0953, 0.7162]], "relaxed_in": "r²SCAN", "starting_structure": "a measured one from the Crystallography Open Database"}, "values": {"refractive_index_at_long_wavelengths": 1.73, "electronic_permittivity": 2.98, "refractive_index_at_589_nm": 1.74, "refractive_index_at_589_nm_by_polarisation": {"at 20° from c": 1.73, "along b": 1.75, "at 41° from a": 1.75}, "birefringence_at_long_wavelengths": 0.017, "birefringence_at_589_nm": 0.018, "abbe_number": 67, "onset_of_direct_absorption_at_1_per_μm_eV": 7.6, "onset_above_band_gap_eV": 0.27, "onset_of_direct_absorption_at_10_per_μm_eV": 7.79, "direct_absorption_at_589_nm_per_μm": 0, "efficiency_of_an_ideal_solar_cell_0.5_μm_thick_by_direct_absorption_percent": 0.0}, "ground_state": {"method": "r²SCAN", "program": "our DFT code", "energy_above_hull_meV_per_atom": 0, "magnetic_order_without_4f_moments": "none"}, "notes_on_the_results": {"notes": ["Every transition is moved up by 1.19 eV, which makes the least direct gap 7.55 eV, as in HSE06. The band gap in HSE06 is 7.33 eV, and without phonons nothing is absorbed between the two.", "The transition across r²SCAN's least direct gap, at Γ, is forbidden or nearly so: its Kane energy 2|p|²/m is under 0.01 eV. The first transition at that point whose mean Kane energy is 1 eV or more lies 1.12 eV higher.", "Some polarisation reaches 1 per μm at 7.58 eV, and at 7.72 eV all of them do, a spread of 0.14 eV. The first polarisation lies along b and the last at 17° from c, 90° apart.", "Up to 15 eV, the mean ε₂, smoothed, has peaks of 3.8 at 9.3 eV, 3.9 at 10.5 eV and 3.7 at 12.1 eV."], "on_the_method": {"known_error": "We have no test with 4f electrons held in the core, and in our tests on 54 other crystals with direct gaps over 1.2 eV, it missed the refractive index measured below the gap by 3% on average."}}, "run_times": {"this_property": ["Our DFT code, HSE06 single point with band energies (32 atoms, 12 k-points, bands at 6 k-points): 2.8 min on 16 vCPUs (AMD EPYC).", "Our DFT code, r²SCAN single point with independent-particle optics, 2 runs (32 atoms, 48 k-points): 13 s (1 k-point for the optics, 81 empty bands) and 3.1 min (111 empty bands) on 16 vCPUs (AMD EPYC).", "Together these used 97 vCPU-minutes."]}}